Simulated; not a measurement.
{"material": "amorphous SiO₂/largely crystalline HfO₂ with an oxide layer of 75% Lu and 25% Ge", "family": "dipole layers between amorphous silica and largely crystalline hafnia", "design": {"dopant": "Ge", "codopant": "Lu", "share": 75}, "added_cations_1e14_per_cm2": {"Ge": 1.81, "Lu": 5.44}, "method": "Learned potentials made this structure. NEP89 quenched the two films, and PET-MAD relaxed them, and then, with every mass set to 25 u, melted the middle of the stack at 5000 K, held it at 3200 K for 4.5 ps, cooled it to 1400 K in 9 ps and then to 100 K, and relaxed it. r²SCAN at 500 eV (PAW, Γ point, dipole correction) then relaxed it for up to 12 steps, towards 0.12 eV/Å. Atoms tagged 0 stayed where the potentials put them, and those tagged 2 moved as one body. The undoped stacks' and crystalline oxides' values were calculated beforehand in the DFT code, with the same PAW files. A threshold shift is the vacuum step of a blank, which is the same stack with a layer of HfO₂, less this stack's.", "check_against_measurements": "This method missed its check: for six elements, differences between mean shifts were 0.32 V off, where 0.25 was allowed and predicting no change gives 0.44. That supports a large change's direction, and not its size. The other quantities are unchecked. No measured shift was compared for Ge. No measured shift was compared for Lu.", "limits": "There is no silicon channel, gate metal or fixed charge, and the layer was put at the interface by hand. The potentials have no explicit long-range electrostatics. PET-MAD's energies favour large dipoles more than r²SCAN's do, so it probably exaggerates differences between layers. The slab's free faces can set its gap. The melt's height is fixed by an assumed volume for each oxide, which the added thickness mostly repeats.", "note": "This is one small glass. Its step scatters from glass to glass by 0.6 to 1.2 V, depending on the layer, so only the mean of many is a prediction. A state's shares are as the DFT code divides it among the atoms, and another division would give other shares.", "zero_of_the_shifts": "The blank only adds HfO₂ to HfO₂, which should shift nothing, yet its vacuum step lies 0.26 ± 0.05 V from that of the stack with no layer, for an unknown cause. So the zero of these shifts is unsure by about that much, and those from the blank were mostly more negative than the measured ones. This layer's mean shift is negative from the blank and positive from the stack with no layer, so the calculation doesn't show which way it moves a threshold.", "threshold_shift_of_all_cells_V": {"mean": -0.256, "standard_error": 0.082, "cells": 127, "mean_from_the_stack_with_no_layer": 0.015}, "r2SCAN": {"vacuum_step_hafnia_less_silica_eV": -0.541, "slab_gap_eV": 0.909, "highest_filled_state_shares": {"Si": 0.0, "O": 0.95, "Hf": 0.04, "Lu": 0.0, "Ge": 0.0}, "lowest_empty_state_shares": {"Si": 0.02, "O": 0.52, "Hf": 0.01, "Lu": 0.01, "Ge": 0.44}, "threshold_shift_V": -1.312, "largest_force_left_eV_per_angstrom": 1.093, "dopants": {"Ge": {"effective_coordination_number": 3.7, "oxygen_bond_angstrom": 1.758, "share_of_its_oxygens_on_Si": 0.29, "share_of_its_oxygens_on_Hf": 0.57}, "Lu": {"effective_coordination_number": 5.15, "oxygen_bond_angstrom": 2.203, "share_of_its_oxygens_on_Si": 0.36, "share_of_its_oxygens_on_Hf": 0.64}}, "Si_O_Si_bridges": 42, "oxygens_on_one_Si": 12, "O_O_bonds": 0}, "structure_from_the_learned_potentials": {"cell_angstrom": [10.5, 10.5, 29.0], "elements": "Si Si Si O O O O O Si O O O O O O O O O Si O Si O O O Si O O O O O Si O Si O O Si Si O Si Si Si O O O Si O O O Si O O Si O Si Si O O O O O O O O Si O O O Si Si O Si Si Hf O O Hf Hf O Hf O O O O O O Hf O Hf O Hf Hf O O Hf Hf O O O O Hf O O Hf O O O O Hf Hf Hf O Hf O O O O O Hf O O O O O Hf O Hf Hf O Hf O O O Hf O Hf O O O O O Hf O O O Lu Ge O O Ge O O Lu O Lu O O O O O O O Lu Lu O Lu", "tags": "101000110010010110110100101010110101100011110110011011010001100101011000122122212221121222221212122211121121112211112121112121221111222221211121111111111111111111111", "positions_angstrom": [[5.184, 9.478, 10.597], [5.356, 6.507, 5.835], [5.468, 1.712, 9.196], [4.18, 5.397, 5.674], [1.628, 4.806, 5.603], [1.114, 8.47, 7.77], [4.824, 2.683, 10.265], [1.158, 6.892, 13.887], [8.049, 5.33, 6.047], [6.78, 2.412, 8.5], [10.232, 1.312, 13.114], [6.089, 2.103, 5.983], [2.906, 4.525, 7.899], [2.389, 1.499, 13.868], [0.042, 10.028, 5.971], [8.512, 2.867, 11.937], [3.5, 5.75, 14.313], [6.75, 5.894, 5.242], [2.971, 5.573, 9.144], [7.548, 8.706, 13.94], [1.043, 8.726, 6.177], [5.513, 8.158, 9.702], [2.514, 9.02, 5.618], [9.442, 9.755, 8.303], [0.514, 1.673, 9.537], [4.476, 9.098, 7.522], [3.558, 9.56, 10.7], [7.927, 3.803, 6.556], [1.604, 10.089, 12.363], [8.487, 1.21, 6.752], [0.352, 4.708, 10.428], [1.863, 0.9, 10.001], [0.017, 8.71, 8.927], [0.341, 5.013, 12.014], [3.513, 2.834, 5.962], [1.108, 0.557, 13.547], [9.061, 1.399, 11.902], [0.571, 7.324, 5.517], [4.574, 1.642, 6.335], [4.758, 7.742, 8.356], [4.544, 3.986, 11.242], [9.781, 1.078, 10.453], [5.816, 0.298, 9.91], [7.947, 0.305, 12.352], [0.358, 5.767, 5.956], [0.717, 3.208, 9.959], [0.894, 9.004, 10.23], [5.62, 6.753, 7.418], [9.351, 6.058, 8.482], [1.535, 5.666, 9.874], [9.386, 5.011, 9.725], [4.083, 9.208, 5.941], [4.141, 5.176, 10.162], [0.13, 5.675, 13.5], [9.804, 0.37, 7.175], [9.584, 7.45, 9.244], [4.896, 7.964, 5.216], [0.142, 5.61, 7.577], [4.504, 1.344, 7.94], [5.809, 0.257, 14.125], [3.3, 8.527, 14.147], [0.369, 1.413, 7.879], [4.37, 0.25, 5.517], [2.66, 7.134, 14.62], [9.456, 5.36, 5.221], [9.013, 5.896, 13.615], [3.315, 7.041, 8.522], [2.019, 10.007, 10.813], [6.814, 9.923, 13.167], [8.207, 6.273, 7.368], [3.06, 4.377, 6.275], [7.349, 2.369, 6.964], [6.416, 7.68, 18.4], [9.919, 5.183, 23.728], [6.422, 7.99, 23.783], [8.185, 10.14, 19.621], [1.173, 9.141, 23.352], [9.921, 10.433, 23.729], [8.17, 3.89, 23.357], [5.13, 3.744, 17.855], [1.171, 7.671, 21.961], [1.169, 5.146, 21.77], [2.92, 5.183, 23.723], [9.965, 9.12, 19.808], [0.544, 4.478, 14.551], [2.921, 1.307, 22.253], [6.674, 5.349, 14.859], [8.173, 9.14, 23.356], [6.418, 2.74, 23.784], [6.42, 1.304, 22.258], [1.17, 3.891, 23.351], [8.168, 2.419, 21.97], [8.023, 6.318, 18.258], [2.922, 6.557, 22.253], [8.202, 4.99, 19.685], [4.679, 10.396, 21.771], [6.324, 6.322, 20.12], [2.922, 7.993, 23.779], [4.676, 5.147, 21.772], [4.671, 3.891, 23.354], [9.925, 3.768, 20.006], [2.869, 3.839, 19.194], [1.185, 10.333, 19.641], [8.172, 7.67, 21.967], [0.831, 9.508, 17.632], [6.422, 1.091, 20.141], [8.17, 5.144, 21.773], [3.016, 7.528, 18.289], [7.697, 7.087, 15.065], [9.905, 2.405, 18.509], [4.674, 7.671, 21.965], [9.919, 1.305, 22.256], [1.196, 6.618, 18.275], [1.307, 1.48, 18.254], [2.989, 6.254, 20.097], [6.208, 7.355, 16.353], [8.17, 10.394, 21.774], [4.62, 10.243, 19.61], [6.42, 5.181, 23.73], [9.945, 1.102, 20.123], [2.872, 7.146, 16.268], [2.851, 0.728, 16.442], [1.169, 10.396, 21.769], [6.555, 2.388, 18.563], [9.924, 7.992, 23.779], [3.32, 2.488, 17.67], [4.675, 9.141, 23.354], [1.169, 2.42, 21.962], [1.091, 5.049, 19.526], [4.656, 8.852, 18.099], [6.477, 3.774, 20.003], [9.89, 6.288, 20.103], [6.422, 6.554, 22.257], [4.672, 2.421, 21.964], [9.92, 6.556, 22.255], [6.421, 10.431, 23.732], [2.922, 10.433, 23.722], [0.426, 4.094, 17.732], [2.919, 2.743, 23.777], [2.986, 0.997, 20.163], [4.682, 4.903, 19.634], [8.23, 3.645, 17.963], [9.921, 2.742, 23.781], [2.74, 9.031, 19.66], [4.84, 5.498, 16.035], [8.747, 1.37, 15.193], [10.252, 1.67, 16.347], [4.64, 6.25, 18.128], [1.092, 0.394, 16.565], [3.449, 3.512, 15.979], [5.85, 9.254, 12.023], [9.804, 7.67, 18.164], [8.014, 8.91, 17.995], [7.571, 4.227, 13.179], [0.848, 10.192, 14.905], [8.388, 3.114, 14.981], [4.872, 1.215, 18.115], [9.35, 6.734, 16.12], [5.851, 4.357, 12.077], [3.277, 3.677, 12.162], [6.394, 9.103, 19.932], [2.538, 3.736, 14.061], [9.55, 4.581, 16.178], [8.195, 1.155, 18.215], [3.825, 10.434, 14.657]]}, "structure_after_r2SCAN": {"cell_angstrom": [10.5, 10.5, 29.0], "elements": "Si Si Si O O O O O Si O O O O O O O O O Si O Si O O O Si O O O O O Si O Si O O Si Si O Si Si Si O O O Si O O O Si O O Si O Si Si O O O O O O O O Si O O O Si Si O Si Si Hf O O Hf Hf O Hf O O O O O O Hf O Hf O Hf Hf O O Hf Hf O O O O Hf O O Hf O O O O Hf Hf Hf O Hf O O O O O Hf O O O O O Hf O Hf Hf O Hf O O O Hf O Hf O O O O O Hf O O O Lu Ge O O Ge O O Lu O Lu O O O O O O O Lu Lu O Lu", "tags": "101000110010010110110100101010110101100011110110011011010001100101011000122122212221121222221212122211121121112211112121112121221111222221211121111111111111111111111", "positions_angstrom": [[5.203, 9.457, 10.579], [5.356, 6.507, 5.835], [5.471, 1.706, 9.188], [4.18, 5.397, 5.674], [1.628, 4.806, 5.603], [1.114, 8.47, 7.77], [4.876, 2.683, 10.296], [1.269, 6.872, 13.666], [8.049, 5.33, 6.047], [6.78, 2.412, 8.5], [9.943, 1.114, 13.21], [6.089, 2.103, 5.983], [2.906, 4.525, 7.899], [2.087, 1.709, 13.819], [0.042, 10.028, 5.971], [8.705, 3.008, 11.821], [3.575, 5.84, 14.39], [6.75, 5.894, 5.242], [2.96, 5.578, 9.129], [7.713, 9.147, 13.961], [1.043, 8.726, 6.177], [5.525, 8.138, 9.703], [2.514, 9.02, 5.618], [9.442, 9.755, 8.303], [0.582, 1.695, 9.482], [4.476, 9.098, 7.522], [3.583, 9.563, 10.71], [7.927, 3.803, 6.556], [1.621, 10.235, 12.261], [8.487, 1.21, 6.752], [0.359, 4.715, 10.397], [1.941, 0.936, 9.917], [0.017, 8.71, 8.927], [0.379, 4.899, 12.008], [3.513, 2.834, 5.962], [1.057, 0.551, 13.482], [8.954, 1.474, 11.693], [0.571, 7.324, 5.517], [4.574, 1.642, 6.335], [4.758, 7.742, 8.356], [4.571, 4.01, 11.221], [9.876, 1.067, 10.444], [5.817, 0.295, 9.919], [7.747, 0.5, 12.069], [0.358, 5.767, 5.956], [0.736, 3.228, 9.886], [0.907, 9.042, 10.216], [5.62, 6.753, 7.418], [9.351, 6.058, 8.482], [1.529, 5.695, 9.873], [9.377, 5.023, 9.74], [4.083, 9.208, 5.941], [4.118, 5.174, 10.163], [0.058, 5.82, 13.375], [9.804, 0.37, 7.175], [9.592, 7.448, 9.257], [4.896, 7.964, 5.216], [0.142, 5.61, 7.577], [4.504, 1.344, 7.94], [5.732, 0.45, 13.91], [3.422, 8.548, 13.824], [0.369, 1.413, 7.879], [4.37, 0.25, 5.517], [2.707, 7.252, 14.487], [9.456, 5.36, 5.221], [9.003, 6.319, 13.218], [3.315, 7.041, 8.522], [2.058, 10.042, 10.722], [6.772, 10.08, 13.044], [8.207, 6.273, 7.368], [3.06, 4.377, 6.275], [7.349, 2.369, 6.964], [6.34, 7.669, 18.144], [9.856, 5.154, 23.494], [6.36, 7.961, 23.549], [8.117, 10.088, 19.428], [1.11, 9.112, 23.118], [9.858, 10.404, 23.495], [8.107, 3.861, 23.123], [5.102, 3.705, 17.595], [1.108, 7.642, 21.728], [1.107, 5.117, 21.536], [2.857, 5.154, 23.489], [9.9, 9.087, 19.622], [0.191, 4.625, 14.497], [2.858, 1.278, 22.019], [7.157, 5.266, 14.903], [8.11, 9.111, 23.122], [6.355, 2.711, 23.55], [6.357, 1.275, 22.024], [1.108, 3.862, 23.117], [8.106, 2.39, 21.736], [8.032, 6.136, 17.872], [2.859, 6.528, 22.019], [8.124, 4.935, 19.477], [4.616, 10.367, 21.537], [6.294, 6.293, 19.798], [2.859, 7.964, 23.545], [4.614, 5.118, 21.538], [4.608, 3.862, 23.12], [9.827, 3.715, 19.788], [2.809, 3.79, 18.955], [1.122, 10.288, 19.473], [8.109, 7.641, 21.733], [0.834, 9.36, 17.485], [6.352, 1.025, 19.92], [8.107, 5.114, 21.539], [2.938, 7.522, 18.055], [7.795, 7.316, 14.859], [9.806, 2.369, 18.312], [4.611, 7.642, 21.731], [9.856, 1.276, 22.022], [1.148, 6.522, 18.051], [1.203, 1.404, 17.889], [2.954, 6.205, 19.844], [6.193, 7.333, 16.028], [8.107, 10.365, 21.54], [4.558, 10.191, 19.405], [6.358, 5.152, 23.496], [9.932, 1.077, 19.88], [2.586, 7.557, 16.07], [2.89, 0.633, 16.226], [1.106, 10.367, 21.535], [6.479, 2.319, 18.383], [9.861, 7.963, 23.545], [3.276, 2.454, 17.475], [4.612, 9.112, 23.12], [1.106, 2.391, 21.728], [1.022, 4.99, 19.318], [4.627, 8.803, 17.878], [6.391, 3.737, 19.786], [9.796, 6.248, 19.848], [6.36, 6.525, 22.023], [4.609, 2.392, 21.73], [9.857, 6.526, 22.021], [6.359, 10.402, 23.498], [2.86, 10.404, 23.488], [0.271, 4.037, 17.493], [2.856, 2.714, 23.543], [2.892, 0.975, 19.878], [4.612, 4.9, 19.404], [8.119, 3.555, 17.74], [9.858, 2.713, 23.547], [2.704, 8.988, 19.455], [5.08, 5.311, 15.888], [9.124, 1.612, 14.744], [10.095, 1.378, 16.081], [4.553, 6.21, 17.798], [1.181, 0.187, 16.425], [3.346, 3.483, 15.793], [5.888, 9.172, 12.009], [9.795, 7.634, 18.039], [7.97, 8.822, 17.784], [7.698, 4.46, 12.927], [0.931, 10.06, 14.751], [8.149, 2.977, 14.708], [4.808, 1.184, 17.919], [9.37, 6.949, 15.881], [5.913, 4.472, 11.978], [3.392, 3.683, 12.246], [6.339, 9.041, 19.696], [2.376, 3.939, 14.021], [9.168, 4.78, 16.22], [8.127, 1.094, 18.018], [3.75, 10.504, 14.377]]}, "run_times": ["melt and quench of 2 cells with the learned potential PET-MAD, 64 runs (165 atoms): 2,014 to 6,081 s each on 4 vCPUs (AMD EPYC, Intel Xeon).", "r²SCAN relaxation, 128 runs (165 atoms): 111 to 1,196 s each on 16 vCPUs (AMD EPYC, Intel Xeon).", "HSE06 single point, 4 runs (165 atoms): 721 to 975 s each on 16 vCPUs (AMD EPYC, Intel Xeon)."]}